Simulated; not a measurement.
{"formula": "HfVCl6", "space_group": "P-31c", "property": "magnetic ground state among collinear orders", "method": {"name": "r²SCAN+U+rVV10 (U = 1 eV on V)", "program": "dft", "known_error": "On oxides and halides with a U in our tests, it told rightly whether a magnet has a net moment or is an antiferromagnet in 158 of 184, missed measured ordered moments by 0.3 μB on average, and gave an order to 10 of 11 that really have none. Its competing phases and elements may have used any of our builds. Put on one zero, their energies agreed within 0.13 meV per atom in nine of ten, but about one magnetic run in fifty ended in another state."}, "notes": ["The moments are spins alone, and a site's is that within a sphere whose radius is about 0.4 of its atom's shortest bond.", "The values with spin–orbit coupling rest on a further run, with no atom moved and the spins started along c. All the others leave it out.", "In our tests on five chlorides and bromides, the gap in r²SCAN with a U was up to 1.5 eV too narrow."], "caution": "Some of these results are doubtful; see the notes after them.", "values": {"magnetic_order": "antiferromagnetic", "kind_of_order_is_decided_in_this_method": false, "net_moment_μB_per_formula_unit": 0.0, "site_moments_μB": {"V": [2.46, -2.46]}, "with_spin_orbit": {"sizes_of_spin_moments_μB": {"V": 2.46}}, "without_it_on_the_same_k_points": {"sizes_of_spin_moments_μB": {"V": 2.46}}, "list_of_orders": [{"order": "the ground state's order (spins opposed in all of the V–V pairs at 5.85 Å and 2/3 at 6.22 Å)", "energy_meV_per_magnetic_atom": -0.3}, {"order": "spins opposed in half of the V–V pairs at 5.85 Å and 2/3 at 6.22 Å", "energy_meV_per_magnetic_atom": -0.3}, {"order": "spins opposed in none of the V–V pairs at 5.85 Å and 2/3 at 6.22 Å", "energy_meV_per_magnetic_atom": -0.2}, {"order": "spins opposed in all of the V–V pairs at 5.85 Å and none at 6.22 Å", "energy_meV_per_magnetic_atom": -0.1}, {"order": "parallel spins", "energy_meV_per_magnetic_atom": 0}]}, "structure": {"cell": {"a": 6.216, "c": 11.705}, "sites": [["Hf", "2c", "1/3", "2/3", 0.25], ["V", "2a", 0, 0, 0.25], ["Cl", "12i", 0.0165, 0.3373, 0.1293]], "relaxed_in": "r²SCAN+U+rVV10 (U = 1 eV on V)", "starting_structure": "a calculated one from the Open Quantum Materials Database"}, "ground_state": {"method": "r²SCAN+U+rVV10", "program": "dft", "energy_above_hull_meV_per_atom": 0}, "notes_on_the_results": {"notes": ["By their coarse meshes of k-points, the list's energies can be several meV off.", "The lowest orders that were compared lie within 1 meV per magnetic atom of each other, so in this method the crystal would order only below about 10 K, if at all, unless other pairs of spins couple more strongly.", "The magnetic order is undecided, since the lowest states are too close to rank with confidence. One of them has a net moment of 3.0 μB per formula unit, and the values are for another. Spins are opposed in all of the V–V pairs at 5.85 Å and in 2/3 at 6.22 Å. The spins form alternating (102) layers, 4.0 Å apart.", "This is the lowest state found from seven collinear starts. The list's distances and energies, per V, are from rougher runs with fewer k-points, on the structure relaxed from parallel spins. With the full k-points, and relaxed only where that promised a gain, this state lies 0.3 meV per V below parallel spins. Relaxing this order promised next to no gain, so its structure is the one to which the parallel start relaxed. The gap depends on the order: in r²SCAN+U+rVV10 and on the same k-points, another state, with a net moment of 3.0 μB per formula unit, has a gap that is 0.11 eV narrower. The list leaves out further states, from −0.1 up."]}}